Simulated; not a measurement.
{"material": "amorphous Ti₀.₈Hf₀.₂O₂ on monolayer WS₂", "family": "amorphous insulators on monolayer channels", "design": {"channel": "WS2", "host": "Ti", "guest": "Hf", "share": 0.2, "nitrogen": 0}, "what": "one periodic stack of amorphous Ti₀.₈Hf₀.₂O₂ and monolayer WS₂, with two interfaces", "formula": "Hf8Ti32W12H8O84S24", "method": "A stack is periodic, with one perfect trigonal prismatic sheet of 12 formula units between the two faces of a film of the insulator. The film was melted and quenched alone by the learned potential PET-MAD, with every mass set to 25 u, and four hydrogens on each face, which extra anions balance (two H₂O in an oxide). Restraints kept it within 21 Å, the anions apart, and each hydrogen on an anion near its face. That potential, with D3's dispersion, laid the sheet on the film and set the stack's height. Then r²SCAN+rVV10 relaxed its atoms for up to about eight steps at Γ, and r²SCAN at one other k-point lined up the sheet and the film's middle by the potentials at their atoms. The insulator's edges are medians over 6 cells of the glass alone, which PET-MAD quenched and r²SCAN relaxed. They are from PBE0 with 1/ε∞ of exact exchange, in one snapshot of PET-MAD's zero-point and 300 K vibrations. The sheet is cut from the 2H crystal, as r²SCAN+rVV10 relaxes that. Its edges are the free sheet's in HSE06, each moved as spin–orbit coupling moves r²SCAN's. The code is our DFT code, but for the crystal, the spin–orbit shifts and the glass's ε∞, which are VASP's.", "check_against_measurements": {"summary": "This method failed its check, against 20 barriers for holes by photoemission on MoS₂ and WS₂ of one or more layers. A change of insulator was 1.31 eV off (root mean square), where 0.5 was allowed and predicting no change gives 1.28. The values were 1.0 eV off, and the worst, one each of TiO₂ and ZnO, 2.5 eV. Three changes of channel on silica were 0.95 eV off, against 0.57. Six conduction edges by internal photoemission were from 0.4 eV too low to 1.4 eV too high. These figures are from before hydrogen was tethered to the anions in the melt. The channel's gap, which the barrier for electrons subtracts, is unchecked, as are the density, the permittivity and the bonds.", "properties": {}}, "caveats": ["The barriers rest on the dipoles of the film's faces, which the potential and the assumed amount of hydrogen set, and the standard errors leave that out. The potential feels no long-range field, and nothing keeps a film unpolarised. So a stack's barriers are for the film's middle, between faces whose own can differ by 2 eV. An insulator that is grown on a sheet may meet it quite differently, and its screening of the sheet's gap isn't included.", "A stack has a gap if r²SCAN gives it over 0.3 eV at its one k-point. The others are averaged in, and the mean is unsound if they are the majority.", "By our own rule, a cell is partly crystallised if its cations' strongest Bragg peak is over half a perfect crystal's. Glassy ones have 0.15 to 0.4 of it, and some lie between.", "The hybrid's gaps of these glasses can miss those of real films by about 2 eV either way. Silica's is 9.9 eV against a measured 8.9 (Afanas'ev and Stesmans, 2000).", "The quick quench leaves defects in some films, such as molecules of water, or silicon with under four anions."], "this_stack": {"electron_barrier_ev": 0.338, "hole_barrier_ev": 2.377, "r2scan_gap_at_one_k_point_ev": 1.801}, "mean_of_all_stacks": {"electron_barrier_ev": 0.194, "hole_barrier_ev": 2.522, "percent_with_a_gap": 100.0}, "partly_crystallised": false, "strongest_bragg_peak_of_the_cations": 0.211, "closest_pair_across_without_hydrogen": {"atoms": "S–O", "angstrom": 2.91}, "hydrogens_on_no_anion": 0, "quench_ps": 13.8, "structure_from_learned_potential": {"lattice_angstrom": [[10.97, 0.0, 0.0], [-5.485, 9.5, 0.0], [0.0, 0.0, 24.108]], "sites_fractional": [["W", 0.1663, 0.6539, 0.0562], ["S", 0.8324, 0.3207, 0.9909], ["S", 0.8342, 0.3222, 0.1206], ["W", 0.3337, 0.9889, 0.0567], ["S", 0.0002, 0.6553, 0.9915], ["S", 0.0001, 0.6549, 0.1207], ["W", 0.1663, 0.155, 0.0563], ["S", 0.8342, 0.822, 0.9909], ["S", 0.8327, 0.8211, 0.1207], ["W", 0.3337, 0.4881, 0.0546], ["S", 0.0002, 0.1543, 0.9909], ["S", 0.9994, 0.1554, 0.1208], ["W", 0.5005, 0.8212, 0.0563], ["S", 0.1661, 0.4884, 0.9904], ["S", 0.1673, 0.4866, 0.1192], ["W", 0.5009, 0.3217, 0.0557], ["S", 0.1674, 0.9898, 0.9924], ["S", 0.1665, 0.9883, 0.1213], ["W", 0.6668, 0.6551, 0.0553], ["S", 0.3338, 0.3201, 0.9908], ["S", 0.3337, 0.3227, 0.1199], ["W", 0.8333, 0.9879, 0.0559], ["S", 0.5009, 0.6562, 0.9903], ["S", 0.499, 0.6535, 0.1198], ["W", 0.6665, 0.1544, 0.0562], ["S", 0.3339, 0.8218, 0.9925], ["S", 0.3328, 0.8207, 0.121], ["W", 0.8333, 0.488, 0.0556], ["S", 0.4995, 0.154, 0.9914], ["S", 0.5005, 0.1556, 0.1213], ["W", 0.0, 0.822, 0.0561], ["S", 0.6667, 0.4882, 0.9906], ["S", 0.6678, 0.4899, 0.12], ["W", 0.9996, 0.3208, 0.0553], ["S", 0.6663, 0.9879, 0.9912], ["S", 0.6664, 0.9872, 0.121], ["Ti", 0.9353, 0.0828, 0.6471], ["O", 0.4554, 0.9381, 0.8685], ["Hf", 0.4687, 0.6978, 0.3776], ["O", 0.0243, 0.6609, 0.817], ["O", 0.4223, 0.3916, 0.6287], ["O", 0.3194, 0.1452, 0.5795], ["O", 0.3504, 0.3814, 0.5137], ["O", 0.6748, 0.2995, 0.676], ["O", 0.6343, 0.6986, 0.234], ["O", 0.5081, 0.7766, 0.7862], ["Ti", 0.7077, 0.6653, 0.569], ["Ti", 0.0692, 0.852, 0.8212], ["Ti", 0.6428, 0.3647, 0.3645], ["O", 0.6699, 0.487, 0.3104], ["Ti", 0.441, 0.3264, 0.5546], ["O", 0.399, 0.1777, 0.7124], ["Ti", 0.6351, 0.8623, 0.2704], ["Ti", 0.2743, 0.7091, 0.2733], ["Ti", 0.046, 0.6265, 0.7461], ["Ti", 0.7806, 0.1259, 0.5385], ["O", 0.9211, 0.7643, 0.341], ["Ti", 0.1597, 0.9988, 0.4456], ["Ti", 0.0579, 0.248, 0.4493], ["O", 0.5131, 0.6292, 0.562], ["O", 0.1094, 0.7787, 0.44], ["O", 0.8304, 0.959, 0.3035], ["O", 0.6104, 0.9975, 0.5028], ["O", 0.441, 0.5806, 0.7157], ["Ti", 0.5585, 0.9812, 0.8026], ["O", 0.2271, 0.2206, 0.3008], ["Ti", 0.896, 0.0199, 0.793], ["Ti", 0.3822, 0.7228, 0.7308], ["Hf", 0.3984, 0.3889, 0.4319], ["Hf", 0.5335, 0.7737, 0.5035], ["O", 0.2072, 0.3644, 0.3979], ["O", 0.6177, 0.4715, 0.4254], ["O", 0.4598, 0.6019, 0.4501], ["O", 0.0154, 0.2069, 0.8035], ["O", 0.9109, 0.0969, 0.4992], ["O", 0.7959, 0.4101, 0.4091], ["Ti", 0.1342, 0.999, 0.5915], ["O", 0.0532, 0.3602, 0.3069], ["O", 0.8925, 0.5162, 0.5114], ["Ti", 0.3158, 0.1293, 0.3253], ["Ti", 0.5976, 0.0848, 0.3123], ["O", 0.2252, 0.3004, 0.7166], ["Ti", 0.4365, 0.5833, 0.6348], ["O", 0.4005, 0.7951, 0.4362], ["Ti", 0.7074, 0.4189, 0.4811], ["Ti", 0.8544, 0.893, 0.4805], ["O", 0.7463, 0.2813, 0.318], ["O", 0.1151, 0.1748, 0.6161], ["O", 0.3326, 0.994, 0.4776], ["O", 0.0473, 0.8236, 0.7417], ["O", 0.7823, 0.0538, 0.6059], ["O", 0.6401, 0.4732, 0.5473], ["O", 0.5502, 0.8988, 0.3369], ["O", 0.1563, 0.8413, 0.5858], ["O", 0.4554, 0.1138, 0.2869], ["Hf", 0.2703, 0.9602, 0.7258], ["Hf", 0.09, 0.3548, 0.7476], ["O", 0.6363, 0.7224, 0.3324], ["O", 0.4445, 0.7827, 0.2413], ["Ti", 0.0742, 0.7528, 0.3579], ["O", 0.9563, 0.9228, 0.8374], ["Ti", 0.0078, 0.4579, 0.5441], ["O", 0.0184, 0.5681, 0.3519], ["Ti", 0.5408, 0.1106, 0.4663], ["O", 0.7346, 0.009, 0.8142], ["O", 0.9399, 0.9173, 0.6225], ["Hf", 0.8669, 0.7597, 0.6842], ["Ti", 0.5566, 0.5525, 0.2807], ["Ti", 0.2747, 0.8043, 0.4804], ["O", 0.4338, 0.7586, 0.6532], ["O", 0.675, 0.6701, 0.6435], ["O", 0.8831, 0.6783, 0.5935], ["O", 0.1383, 0.6545, 0.5264], ["O", 0.5065, 0.3726, 0.2303], ["O", 0.1834, 0.0197, 0.6671], ["O", 0.972, 0.9623, 0.4161], ["O", 0.6017, 0.1666, 0.7881], ["O", 0.1461, 0.578, 0.2265], ["O", 0.3845, 0.7973, 0.544], ["O", 0.2023, 0.9849, 0.3713], ["Ti", 0.2285, 0.3894, 0.3187], ["Ti", 0.5792, 0.281, 0.7394], ["O", 0.04, 0.5394, 0.6167], ["O", 0.2052, 0.5728, 0.7589], ["O", 0.8984, 0.5903, 0.6938], ["O", 0.9456, 0.4262, 0.7444], ["O", 0.9628, 0.2603, 0.6809], ["O", 0.9065, 0.9949, 0.717], ["O", 0.3549, 0.4789, 0.2509], ["Hf", 0.2457, 0.7085, 0.611], ["O", 0.2069, 0.1776, 0.4518], ["O", 0.7265, 0.8428, 0.54], ["O", 0.2043, 0.8168, 0.3004], ["O", 0.2431, 0.9914, 0.8039], ["O", 0.7524, 0.7351, 0.7528], ["O", 0.2898, 0.6159, 0.3338], ["Ti", 0.9885, 0.7185, 0.5323], ["O", 0.9301, 0.2504, 0.4043], ["O", 0.263, 0.5286, 0.6117], ["O", 0.7157, 0.2482, 0.4971], ["Ti", 0.5765, 0.6025, 0.7712], ["O", 0.2101, 0.7538, 0.6936], ["O", 0.5024, 0.261, 0.487], ["O", 0.8659, 0.3037, 0.5809], ["O", 0.0831, 0.3783, 0.4992], ["Hf", 0.8758, 0.3895, 0.6632], ["O", 0.5904, 0.4437, 0.7617], ["O", 0.181, 0.8472, 0.8912], ["O", 0.7045, 0.8409, 0.4309], ["O", 0.8292, 0.7092, 0.4942], ["O", 0.4331, 0.2619, 0.3737], ["O", 0.5722, 0.1303, 0.3945], ["O", 0.4317, 0.495, 0.3489], ["O", 0.4347, 0.9267, 0.74], ["O", 0.6693, 0.0425, 0.253], ["O", 0.0495, 0.9323, 0.5155], ["Ti", 0.9207, 0.3733, 0.3543], ["Ti", 0.8267, 0.8572, 0.359], ["Ti", 0.2823, 0.2302, 0.6642], ["O", 0.5384, 0.5817, 0.8456], ["H", 0.0743, 0.4904, 0.2428], ["H", 0.4222, 0.3331, 0.2076], ["H", 0.5337, 0.3023, 0.237], ["H", 0.3443, 0.5389, 0.2243], ["H", 0.2828, 0.8865, 0.8822], ["H", 0.1455, 0.7538, 0.9061], ["H", 0.4847, 0.8977, 0.8975], ["H", 0.5219, 0.6533, 0.8607]]}, "structure_after_r2scan": {"lattice_angstrom": [[10.97, 0.0, 0.0], [-5.485, 9.5, 0.0], [0.0, 0.0, 24.108]], "sites_fractional": [["W", 0.1524, 0.6311, 0.0554], ["S", 0.8184, 0.2974, 0.9898], ["S", 0.82, 0.2989, 0.1203], ["W", 0.3194, 0.9658, 0.0559], ["S", 0.9864, 0.6321, 0.99], ["S", 0.9859, 0.6314, 0.1202], ["W", 0.152, 0.1319, 0.0557], ["S", 0.8199, 0.7986, 0.9897], ["S", 0.8196, 0.7983, 0.1202], ["W", 0.3195, 0.4653, 0.0543], ["S", 0.9862, 0.1311, 0.9898], ["S", 0.985, 0.1318, 0.1205], ["W", 0.4861, 0.7979, 0.0559], ["S", 0.1523, 0.465, 0.9895], ["S", 0.1525, 0.4633, 0.1193], ["W", 0.487, 0.2989, 0.0551], ["S", 0.1532, 0.9673, 0.9911], ["S", 0.152, 0.9651, 0.121], ["W", 0.6531, 0.6321, 0.0548], ["S", 0.3193, 0.2976, 0.99], ["S", 0.3196, 0.2993, 0.1198], ["W", 0.8197, 0.9649, 0.0551], ["S", 0.4865, 0.6329, 0.9898], ["S", 0.4853, 0.6304, 0.12], ["W", 0.6526, 0.1318, 0.0556], ["S", 0.3204, 0.7986, 0.9915], ["S", 0.3185, 0.7978, 0.1208], ["W", 0.8197, 0.4651, 0.0547], ["S", 0.4858, 0.1316, 0.9904], ["S", 0.4867, 0.1327, 0.1209], ["W", 0.9862, 0.7988, 0.0552], ["S", 0.6528, 0.4652, 0.9896], ["S", 0.6548, 0.4665, 0.1197], ["W", 0.9855, 0.2976, 0.0546], ["S", 0.652, 0.9648, 0.9905], ["S", 0.6533, 0.9646, 0.1205], ["Ti", 0.9396, 0.0897, 0.6482], ["O", 0.4627, 0.9447, 0.8691], ["Hf", 0.4735, 0.7066, 0.3781], ["O", 0.0275, 0.6656, 0.8158], ["O", 0.4286, 0.3982, 0.6287], ["O", 0.3228, 0.1524, 0.5799], ["O", 0.3558, 0.3891, 0.5144], ["O", 0.6784, 0.3039, 0.676], ["O", 0.6377, 0.7062, 0.234], ["O", 0.5178, 0.785, 0.7855], ["Ti", 0.7115, 0.6719, 0.569], ["Ti", 0.0735, 0.8578, 0.822], ["Ti", 0.6442, 0.3721, 0.3638], ["O", 0.6727, 0.494, 0.3099], ["Ti", 0.4462, 0.3325, 0.5545], ["O", 0.4033, 0.1829, 0.7128], ["Ti", 0.6378, 0.8691, 0.2701], ["Ti", 0.2766, 0.7133, 0.274], ["Ti", 0.0504, 0.6341, 0.7451], ["Ti", 0.7845, 0.1329, 0.5389], ["O", 0.9249, 0.7705, 0.3405], ["Ti", 0.1635, 0.0063, 0.4459], ["Ti", 0.0591, 0.2522, 0.4492], ["O", 0.5161, 0.636, 0.5627], ["O", 0.1129, 0.7862, 0.4407], ["O", 0.8353, 0.9661, 0.3044], ["O", 0.6139, 0.0043, 0.5041], ["O", 0.4465, 0.5856, 0.7162], ["Ti", 0.5643, 0.9865, 0.8034], ["O", 0.2288, 0.2283, 0.3017], ["Ti", 0.9036, 0.0305, 0.7938], ["Ti", 0.3885, 0.7301, 0.7314], ["Hf", 0.4018, 0.397, 0.4321], ["Hf", 0.536, 0.7791, 0.5044], ["O", 0.2096, 0.3712, 0.3984], ["O", 0.6205, 0.4792, 0.4252], ["O", 0.461, 0.6085, 0.4506], ["O", 0.024, 0.2172, 0.8031], ["O", 0.9117, 0.1012, 0.4986], ["O", 0.7977, 0.4164, 0.4098], ["Ti", 0.1353, 0.0056, 0.5913], ["O", 0.0556, 0.3686, 0.3074], ["O", 0.8958, 0.5229, 0.5119], ["Ti", 0.3189, 0.1373, 0.3251], ["Ti", 0.6021, 0.0917, 0.3127], ["O", 0.2293, 0.3059, 0.7148], ["Ti", 0.4404, 0.5894, 0.6355], ["O", 0.4066, 0.8058, 0.4372], ["Ti", 0.7121, 0.4252, 0.4803], ["Ti", 0.8566, 0.8974, 0.4801], ["O", 0.7497, 0.2892, 0.3185], ["O", 0.1185, 0.1793, 0.6161], ["O", 0.3357, 0.002, 0.4778], ["O", 0.0513, 0.8313, 0.7421], ["O", 0.7882, 0.0599, 0.6061], ["O", 0.6442, 0.4813, 0.5468], ["O", 0.5578, 0.9091, 0.3382], ["O", 0.16, 0.8464, 0.5832], ["O", 0.4591, 0.1206, 0.288], ["Hf", 0.2744, 0.9672, 0.7269], ["Hf", 0.0977, 0.3632, 0.7469], ["O", 0.6383, 0.7293, 0.3315], ["O", 0.4497, 0.7919, 0.2434], ["Ti", 0.0787, 0.7602, 0.3584], ["O", 0.962, 0.9309, 0.8371], ["Ti", 0.0117, 0.4637, 0.5442], ["O", 0.0216, 0.5754, 0.3542], ["Ti", 0.5442, 0.1164, 0.4668], ["O", 0.7413, 0.018, 0.8155], ["O", 0.9453, 0.9236, 0.6236], ["Hf", 0.87, 0.7646, 0.6852], ["Ti", 0.5583, 0.5597, 0.2802], ["Ti", 0.2785, 0.812, 0.4811], ["O", 0.4379, 0.7643, 0.6537], ["O", 0.6795, 0.6767, 0.6438], ["O", 0.887, 0.6846, 0.5937], ["O", 0.1427, 0.6574, 0.5257], ["O", 0.4975, 0.3714, 0.2334], ["O", 0.1896, 0.0234, 0.6661], ["O", 0.9754, 0.9683, 0.4164], ["O", 0.6067, 0.1722, 0.788], ["O", 0.1498, 0.5835, 0.2265], ["O", 0.3876, 0.8044, 0.5445], ["O", 0.2062, 0.9928, 0.3717], ["Ti", 0.2303, 0.396, 0.3195], ["Ti", 0.5843, 0.2863, 0.7399], ["O", 0.0431, 0.5466, 0.6166], ["O", 0.212, 0.5807, 0.7584], ["O", 0.8996, 0.5949, 0.6941], ["O", 0.9524, 0.4334, 0.7434], ["O", 0.9692, 0.2677, 0.6805], ["O", 0.9091, 0.0003, 0.7182], ["O", 0.3573, 0.4909, 0.2528], ["Hf", 0.2491, 0.7143, 0.6113], ["O", 0.2103, 0.1849, 0.4523], ["O", 0.7303, 0.848, 0.5401], ["O", 0.2075, 0.8221, 0.3009], ["O", 0.2466, 0.9972, 0.8052], ["O", 0.7559, 0.7377, 0.7534], ["O", 0.2926, 0.6251, 0.3358], ["Ti", 0.9927, 0.7241, 0.5327], ["O", 0.9307, 0.2552, 0.4045], ["O", 0.2661, 0.5349, 0.6123], ["O", 0.7197, 0.255, 0.4973], ["Ti", 0.5805, 0.6064, 0.7721], ["O", 0.2129, 0.7611, 0.693], ["O", 0.5069, 0.268, 0.4867], ["O", 0.8687, 0.3101, 0.5814], ["O", 0.0847, 0.3817, 0.4993], ["Hf", 0.8797, 0.3956, 0.6631], ["O", 0.5943, 0.4474, 0.7635], ["O", 0.1845, 0.8361, 0.8898], ["O", 0.7065, 0.8459, 0.4306], ["O", 0.8325, 0.715, 0.4939], ["O", 0.4361, 0.2701, 0.3733], ["O", 0.5744, 0.1379, 0.3951], ["O", 0.4349, 0.503, 0.3496], ["O", 0.4357, 0.9298, 0.7417], ["O", 0.6746, 0.0508, 0.2535], ["O", 0.0516, 0.9385, 0.5157], ["Ti", 0.9232, 0.3802, 0.3551], ["Ti", 0.8297, 0.8623, 0.3588], ["Ti", 0.2892, 0.2349, 0.6635], ["O", 0.5407, 0.5894, 0.8463], ["H", 0.0792, 0.4938, 0.242], ["H", 0.4169, 0.3329, 0.2086], ["H", 0.537, 0.3099, 0.2345], ["H", 0.3408, 0.5358, 0.2215], ["H", 0.288, 0.8851, 0.8828], ["H", 0.1542, 0.7372, 0.8937], ["H", 0.5088, 0.937, 0.9021], ["H", 0.5233, 0.6613, 0.8608]]}, "definitions": "The barrier for holes is the channel's valence edge less the insulator's, and that for electrons is the insulator's conduction edge less the channel's. By our own rule, the glass's valence edge passes over one filled level for every 20 anions, which in oxides usually puts it 0.2 to 0.7 eV under the highest, and with nitrogen can put it further. Its conduction edge passes over up to as many empty levels that are spread over fewer than ten atoms.", "run_times": ["r²SCAN and HSE06 on the channel in our DFT code, 2 runs (3 to 12 atoms): 22 to 28 s each on 16 vCPUs (AMD EPYC, Intel Xeon).", "melt, quench and vibrations of the glass with PET-MAD, 6 runs (105 atoms): 1,801 to 2,863 s each on 4 vCPUs (AMD EPYC).", "r²SCAN relaxation of the glass in our DFT code, 6 runs (105 atoms): 238 to 705 s each on 16 vCPUs (AMD EPYC, Intel Xeon).", "levels of the glass in our DFT code, once with HSE06 and twice with dielectric-dependent PBE0, 6 runs (105 atoms): 349 to 1,155 s each on 16 vCPUs (AMD EPYC, Intel Xeon).", "melt and quench of the film with PET-MAD, 16 runs (132 atoms): 1,575 to 3,360 s each on 4 vCPUs (AMD EPYC).", "relaxation of the sheet on the film with PET-MAD and D3, 16 runs (168 atoms): 406 to 713 s each on 4 vCPUs (AMD EPYC).", "r²SCAN+rVV10 relaxation of the stack in our DFT code, 16 runs (168 atoms): 66 to 275 s each on 16 vCPUs (AMD EPYC, Intel Xeon)."]}